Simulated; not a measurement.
{"formula": "C28H36S2", "space_group": "P-1", "property": "band gap", "method": {"name": "HSE06, without phonons or spin–orbit coupling, but for the values that name the coupling", "program": "dft", "known_error": ""}, "notes": ["Coordinates of k are in the reciprocal axes of the conventional cell."], "values": {"band_gap_eV": 3.37, "gap_type": "indirect, but nearly direct", "valence_top_at": "zone-boundary point k = (0.5, 0, 0.5)", "conduction_bottom_at": "zone-boundary point k = (0.5, 0.5, 0.5)", "least_direct_gap_eV": 3.39, "least_direct_gap_at": "zone-boundary point k = (0.5, 0.5, 0.5)", "band_gap_with_spin_orbit_eV": 3.37}, "structure": {"cell": {"a": 6.567, "b": 9.142, "c": 10.194, "alpha": 76.42, "beta": 76.09, "gamma": 71.35}, "sites": [["C", "2i", 0.009, 0.2128, 0.0318], ["C", "2i", 0.0296, 0.7832, 0.506], ["C", "2i", 0.0788, 0.4555, 0.0423], ["C", "2i", 0.1199, 0.2904, 0.0767], ["C", "2i", 0.1324, 0.615, 0.5694], ["C", "2i", 0.1469, 0.7003, 0.0506], ["C", "2i", 0.1448, 0.2013, 0.5755], ["C", "2i", 0.1919, 0.537, 0.0897], ["C", "2i", 0.2364, 0.0336, 0.645], ["C", "2i", 0.3077, 0.6003, 0.65], ["C", "2i", 0.3533, 0.4761, 0.1755], ["C", "2i", 0.3956, 0.0179, 0.7375], ["C", "2i", 0.4021, 0.4317, 0.7165], ["C", "2i", 0.43, 0.5874, 0.2001], ["H", "2i", 0.0047, 0.5658, 0.6375], ["H", "2i", 0.0407, 0.1448, 0.4131], ["H", "2i", 0.0414, 0.0867, 0.0604], ["H", "2i", 0.075, 0.277, 0.6536], ["H", "2i", 0.0997, 0.9893, 0.7057], ["H", "2i", 0.1575, 0.8326, 0.4378], ["H", "2i", 0.2019, 0.5434, 0.4882], ["H", "2i", 0.2407, 0.2239, 0.1403], ["H", "2i", 0.2382, 0.674, 0.7294], ["H", "2i", 0.2778, 0.2451, 0.5074], ["H", "2i", 0.2691, 0.386, 0.7818], ["H", "2i", 0.3157, 0.9586, 0.567], ["H", "2i", 0.3217, 0.0947, 0.8141], ["H", "2i", 0.4123, 0.3534, 0.2178], ["H", "2i", 0.4394, 0.6454, 0.5821], ["H", "2i", 0.4442, 0.8982, 0.7932], ["H", "2i", 0.4732, 0.3574, 0.6374], ["H", "2i", 0.4562, 0.9516, 0.3212], ["S", "2i", 0.3069, 0.7728, 0.1169]], "relaxed_in": "r²SCAN+rVV10", "starting_structure": "a measured one from the Crystallography Open Database"}, "ground_state": {"method": "r²SCAN+rVV10", "program": "dft", "energy_above_hull_meV_per_atom": 76, "band_gap_eV": 2.77, "magnetic_order": "none"}, "notes_on_the_results": {"notes": ["Spin–orbit coupling doesn't change the gap in r²SCAN on this structure, and so is taken not to change HSE06's."]}, "run_times": {"this_property": ["HSE06 single point with band energies (66 atoms, 18 k-points, bands at 6 k-points): 25 s on 32 vCPUs (Intel Xeon).", "r²SCAN single point, 2 runs (66 atoms): 7 s (18 k-points) and 17 s (72 k-points) on 16 vCPUs (AMD EPYC).", "r²SCAN single point with band energies, 2 runs (66 atoms, 18 k-points): 11 s (bands at 33 k-points) and 36 s (bands at 103 k-points) on 16 vCPUs.", "r²SCAN+SOC single point with band energies (66 atoms, 18 k-points, with a search for the band edges over many further k-points): 21 s on 16 vCPUs (AMD EPYC).", "Together these used 38 vCPU-minutes.", "Of these, the runs added for a study of the band edges with spin–orbit coupling (methods run: r²SCAN, r²SCAN+SOC) used 25 vCPU-minutes.", "A calculation may also rest on runs that weren't added for it."]}}